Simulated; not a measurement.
{"formula": "C14H10Cl3NO4", "space_group": "C2", "property": "refractive index and optical absorption", "method": {"name": "r²SCAN+rVV10 by independent particles, moved to HSE06's gap, without excitons, local fields, phonons or spin–orbit coupling", "program": "dft", "known_error": "In our tests on three crystals of molecules or rare-gas atoms the refractive index was 6 to 9% too high, partly because their relaxed cells are denser than the measured ones."}, "notes": ["Local fields, which are strong in a molecule or a molecular ion, would lower the index most along its bonds, and can halve the birefringence, though they hardly changed a carbonate's.", "The onsets rest on HSE06's gap, which is too narrow in such crystals, and leave out excitons, which lower a real edge and so take back much of that error, or reverse it. In our two tests, that gap lay 0.3 and 0.4 eV above the measured edge of absorption.", "The remaining notes are on the crystal's structure and ground state.", "In a crystal of molecules, the gap in r²SCAN+rVV10 was typically 35 to 45% narrower than by G₀W₀ in our tests."], "structure": {"cell": {"a": 12.611, "b": 7.531, "c": 15.915, "beta": 108.94}, "sites": [["C", "4c", 0.0111, 0, 0.2297], ["C", "4c", 0.013, 0.6397, 0.7459], ["C", "4c", 0.0451, 0.745, 0.3261], ["C", "4c", 0.0476, 0.8942, 0.8419], ["C", "4c", 0.0583, 0.9269, 0.3137], ["C", "4c", 0.0589, 0.712, 0.8299], ["C", "4c", 0.0969, 0.6555, 0.413], ["C", "4c", 0.1206, 0.0491, 0.3886], ["C", "4c", 0.183, 0.1925, 0.6696], ["C", "4c", 0.1923, 0.0128, 0.6545], ["C", "4c", 0.2082, 0.4755, 0.1903], ["C", "4c", 0.2179, 0.6554, 0.1746], ["C", "4c", 0.2273, 0.2647, 0.7541], ["C", "4c", 0.2473, 0.9031, 0.7253], ["H", "4c", 0.0197, 0.1404, 0.2184], ["H", "4c", 0.0192, 0.4982, 0.7364], ["H", "4c", 0.056, 0.3635, 0.5962], ["H", "4c", 0.1128, 0.2391, 0.5347], ["H", "4c", 0.157, 0.9595, 0.588], ["H", "4c", 0.1844, 0.412, 0.5935], ["H", "4c", 0.1827, 0.7093, 0.1082], ["H", "4c", 0.2185, 0.678, 0.5277], ["H", "4c", 0.2212, 0.4061, 0.7646], ["H", "4c", 0.244, 0.263, 0.2857], ["O", "4c", 0.069, 0.5065, 0.4292], ["O", "4c", 0.0703, 0.1092, 0.4374], ["O", "4c", 0.1766, 0.7487, 0.4689], ["O", "4c", 0.2213, 0.0855, 0.3931], ["N", "4c", 0.1303, 0.3081, 0.5945], ["Cl", "4c", 0.1052, 0.9907, 0.9445], ["Cl", "4c", 0.1248, 0.5749, 0.9177], ["Cl", "4c", 0.1383, 0.3355, 0.1033]], "relaxed_in": "r²SCAN+rVV10", "starting_structure": "a measured one from the Crystallography Open Database"}, "values": {"refractive_index_at_long_wavelengths": 1.78, "electronic_permittivity": 3.16, "refractive_index_at_589_nm": 1.82, "refractive_index_at_589_nm_by_polarisation": {"at 12° from a": 1.58, "along b": 1.89, "at 31° from c": 1.98}, "birefringence_at_long_wavelengths": 0.352, "birefringence_at_589_nm": 0.4, "abbe_number": 22, "onset_of_direct_absorption_at_1_per_μm_eV": 4.18, "onset_above_band_gap_eV": 0.02, "onset_of_direct_absorption_at_10_per_μm_eV": 4.25, "direct_absorption_at_589_nm_per_μm": 0, "efficiency_of_an_ideal_solar_cell_0.5_μm_thick_by_direct_absorption_percent": 0.0}, "ground_state": {"method": "r²SCAN+rVV10", "program": "dft", "energy_above_hull_meV_per_atom": 233, "magnetic_order": "none"}, "notes_on_the_results": {"notes": ["Every transition is moved up by 0.81 eV, which makes the least direct gap 4.16 eV, as in HSE06. That is also its band gap.", "The transition across r²SCAN+rVV10's least direct gap, at Γ, is weak: its Kane energy 2|p|²/m is 0.08 eV, as a mean over polarisations. The first transition at that point whose mean Kane energy is 1 eV or more lies 0.73 eV higher. But absorption is strong just above that gap, so the transition across the least direct gap doesn't describe the edge.", "Some polarisation reaches 1 per μm at 4.17 eV, and at 4.70 eV all of them do, a spread of 0.53 eV. The first polarisation lies along b and the last at 9° from a, 90° apart. In between, the strongest absorption falls back to 0.01 per μm, at 4.62 eV.", "Up to 11 eV, the mean ε₂, smoothed by 0.1 eV, has 5 peaks, of which the lowest in energy and the most prominent are 0.96 at 4.4 eV, 4.0 at 5.4 eV, 4.5 at 6.3 eV and 1.8 at 7.8 eV."]}, "run_times": {"this_property": ["HSE06 single point with band energies (64 atoms, 9 k-points, bands at 5 k-points): 86 s on 16 vCPUs (Intel Xeon).", "r²SCAN+rVV10 single point with independent-particle optics (64 atoms, 24 k-points, 12-point k-mesh for the optics, 281 bands, k·p interpolation between the k-points): 74 s on 16 vCPUs (Intel Xeon).", "r²SCAN+rVV10 single point with independent-particle optics (64 atoms, 24 k-points, 1 k-point for the optics, 93 empty bands): 73 s on 16 vCPUs (Intel Xeon).", "Together these used 62 vCPU-minutes."]}}